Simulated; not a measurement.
{"guest": "Hf", "face": "MnP-type RhSi(011)", "about": "Hf in place of Rh, from the face inwards. That bears on whether it gathers at the face of a growing film of RhSi, or is buried in it. The face was cut from the crystal with a = 5.57, b = 3.11, c = 6.39 Å, with Si outermost.", "method": "Plane-wave PAW DFT in VASP 6.6.1, with its usual datasets at 450 eV. rev-vdW-DF2 made the structures, from the proposals of the learned potential PET-MAD. RPBE, BEEF-vdW and r²SCAN+rVV10 are single points on those, with all lengths scaled to each one's own lattice. The face is an ideal one, in a small cell with no other defect, and energies are electronic unless they say otherwise. The slab is Rh32Si32, 9.8 Å thick with its lowest 20 atoms held, in a cell of 0.79 nm² by 23.6 Å. Its k-mesh is 3×3 for structures and 4×4 shifted for energies, which are extrapolated from a Gaussian smearing of 0.2 eV, and have a dipole correction. The slab's runs have no spin, and each state was tested for a magnet from one start in rev-vdW-DF2. Against rev-vdW-DF2's, lengths are +0.8% in RPBE, +0.5% in BEEF-vdW, -0.5% in r²SCAN+rVV10. The guest is counted from solid Hf, and the atom that it replaces from solid Rh, which needn't be in equilibrium with this compound.", "search": "One Rh atom was replaced in each of 3 of its planes. At each site, PET-MAD relaxed 32 starts up to 1.5 Å off the site, and DFT the lowest one or two that stayed within 2.4 Å of it and left the other atoms on theirs. Any structure in which whole planes of the film had slid was set aside, even if lower, since these values are for the unfaulted film. The guest may be lower between the atoms, on top of the face, or where a neighbour has filled the site, none of which is sought here, and nor is any barrier.", "known_errors": ["Our check against measurements, mostly quoted ones, had only lone atoms in pure metals, with no halogen and only two on a lattice site. It added the interstitials' zero-point energies. For the deepest H's energy against the enthalpy of solution in the bulk, in 14 cases (H), rev-vdW-DF2 was off by a mean 0.11 eV (24% of their mean size), and by 21% in the changes between them, which met our mark. The first figure is 42% in RPBE, 52% in BEEF-vdW and 23% in r²SCAN+rVV10. For the face's state against the deepest, beside the enthalpy of segregation, in 15 cases (C, S, Si and H), rev-vdW-DF2 was off by a mean 0.29 eV (23% of their mean size), and by 56% in the changes between them, which missed our mark. The first figure is 25% in RPBE, 25% in BEEF-vdW and 30% in r²SCAN+rVV10. Those on a lattice site were off by 0.70 eV (50%) and 0.75 eV (79%), against measurements that we had marked beforehand as weak.", "In random samples, the differences between a case's states and tops moved by a mean 0.01 eV (1% of their mean size) and at most 0.10 eV, in 174 cases, with two more k-points each way in rev-vdW-DF2. Lone atoms' formation energies then moved by a mean 0.01 eV (1% of their mean size) and at most 0.14 eV, in 171 cases. The Bader charges' grid wasn't tested.", "Our DFT code, a second code with its own datasets, differed on the energies between states and tops by a mean 0.02 eV (1% of their mean size) and at most 0.14 eV, in 122 cases, and in r²SCAN+rVV10 by a mean 0.02 eV (1% of their mean size) and at most 0.15 eV, in 122 cases. It didn't repeat the formation energies.", "On lattice sites, a larger slab moved those differences in rev-vdW-DF2 by a mean 0.11 eV (13% of their mean size) and at most 0.53 eV, in 18 cases, and the formation energies by a mean 0.09 eV (5% of their mean size) and at most 0.59 eV, in 20 cases.", "Between the atoms, a larger slab moved those differences in rev-vdW-DF2 by a mean 0.08 eV (4% of their mean size) and at most 0.37 eV, in 9 cases, and the formation energies by a mean 0.05 eV (4% of their mean size) and at most 0.20 eV, in 9 cases.", "With three times the starts, on the same potential, 1 of 119 states and 1 of 15 tops were new or over 0.05 eV lower."], "sites": [{"site_under_the_outermost_atoms_Å": 0.5, "the_guest_lies": "in the site", "formation_energy_eV": {"rev-vdW-DF2": 1.16, "RPBE": 1.29, "BEEF-vdW": 1.27, "r²SCAN+rVV10": 1.19, "range": "0.13 eV, 11% of their mean size", "signs": "agree"}, "energy_over_that_at_3.3_Å_eV": {"rev-vdW-DF2": 0.07, "RPBE": 0.14, "BEEF-vdW": 0.13, "r²SCAN+rVV10": -0.03, "range": "0.17 eV, of values near zero", "signs": "too near zero to tell"}, "in_rev-vdW-DF2": {"move_off_the_site_Å": 0.67, "height_over_the_clean_face's_outermost_atoms_Å": 0.09, "nearest_neighbours_Å": {"Si": [2.59, 2.65, 2.66, 2.7, 2.9], "Rh": [2.69, 3.0, 3.11]}, "bader_charge_e": 1.36, "largest_move_of_a_film_atom_Å": 0.26, "it_and_its_neighbours_Å": "Hf 0.00 0.00 0.09; Si 0.93 -2.41 0.08; Si -0.25 2.09 -1.52; Si -2.54 -0.81 0.12; Rh 2.01 1.61 -0.68; Si 2.12 -0.73 -1.42; Si -0.18 -1.45 -2.41; Rh -2.47 1.47 -0.78; Rh -1.33 -2.70 -0.73"}}, {"site_under_the_outermost_atoms_Å": 0.8, "the_guest_lies": "in the site", "formation_energy_eV": {"rev-vdW-DF2": 1.34, "RPBE": 1.49, "BEEF-vdW": 1.49, "r²SCAN+rVV10": 1.41, "range": "0.15 eV, 10% of their mean size", "signs": "agree"}, "energy_over_that_at_3.3_Å_eV": {"rev-vdW-DF2": 0.25, "RPBE": 0.34, "BEEF-vdW": 0.36, "r²SCAN+rVV10": 0.19, "range": "0.17 eV, 60% of their mean size", "signs": "agree"}, "in_rev-vdW-DF2": {"move_off_the_site_Å": 0.42, "height_over_the_clean_face's_outermost_atoms_Å": -0.4, "nearest_neighbours_Å": {"Si": [2.6, 2.63, 2.64, 2.68, 2.84], "Rh": [2.74, 2.79, 2.8, 3.1]}, "bader_charge_e": 1.44, "largest_move_of_a_film_atom_Å": 0.47, "it_and_its_neighbours_Å": "Hf 0.00 0.00 -0.40; Si -2.46 0.62 0.17; Si -1.21 2.15 -1.33; Si 2.32 0.48 -1.55; Si -0.03 -2.57 0.36; Rh 1.13 2.49 -0.59; Rh -2.17 -1.75 -0.43; Rh 2.16 -1.78 -0.55; Si -1.23 -1.39 -2.55; Rh 1.05 -0.86 -3.18"}}, {"site_under_the_outermost_atoms_Å": 3.3, "the_guest_lies": "in the site", "formation_energy_eV": {"rev-vdW-DF2": 1.09, "RPBE": 1.15, "BEEF-vdW": 1.13, "r²SCAN+rVV10": 1.22, "range": "0.13 eV, 11% of their mean size", "signs": "agree"}, "in_rev-vdW-DF2": {"move_off_the_site_Å": 0.3, "height_over_the_clean_face's_outermost_atoms_Å": -3.07, "nearest_neighbours_Å": {"Si": [2.65, 2.66, 2.66, 2.67, 2.7, 2.71], "Rh": [2.69, 2.78, 2.79, 2.86, 3.04, 3.15]}, "bader_charge_e": 1.48, "largest_move_of_a_film_atom_Å": 0.4, "it_and_its_neighbours_Å": "Hf 0.00 0.00 -3.07; Si 0.07 2.55 -2.35; Si 2.53 -0.65 -2.57; Si -2.27 -0.58 -4.34; Si 1.42 0.25 -5.33; Rh -0.94 0.81 -0.69; Si -0.96 -1.61 -1.13; Si 1.21 -2.12 -4.25; Rh -2.12 1.76 -3.47; Rh -1.13 -2.52 -3.45; Rh 2.23 1.76 -3.39; Rh 1.30 -1.10 -0.56; Rh -0.91 0.68 -6.00"}}], "doubts": ["Some of these results are doubtful; see the notes after them."], "notes_on_the_results": {"doubts": ["The state at 0.8 Å isn't the lowest that was found. A structure with one of the film's atoms moved by over 1.5 Å lies 0.09 eV lower, in rev-vdW-DF2 on the structures' mesh, and such structures weren't sought for themselves."]}, "run_times": ["rev-vdW-DF2 single points on a crystal at several volumes in VASP, 3 runs (1 to 8 atoms): 280 to 872 s each on 16 vCPUs (AMD EPYC, Intel Xeon).", "RPBE single points on a crystal at several volumes in VASP, 3 runs (1 to 8 atoms): 28 to 295 s each on 16 vCPUs (AMD EPYC, Intel Xeon).", "BEEF-vdW single points on a crystal at several volumes in VASP, 3 runs (1 to 8 atoms): 242 to 846 s each on 16 vCPUs (AMD EPYC, Intel Xeon).", "r²SCAN+rVV10 single points on a crystal at several volumes in VASP, 3 runs (1 to 8 atoms): 82 to 819 s each on 16 vCPUs (AMD EPYC, Intel Xeon).", "a search with the learned potential PET-MAD, 4 runs (64 atoms): 43 to 70 s each on 16 vCPUs (AMD EPYC).", "rev-vdW-DF2 relaxation of a slab in VASP, with the learned potential PET-MAD choosing the steps, 7 runs (64 atoms): 979 to 1,430 s each on 16 vCPUs (AMD EPYC, Intel Xeon).", "rev-vdW-DF2 single point on a slab in VASP, with Bader's charges by critic2, 4 runs (64 atoms): 694 to 784 s each on 16 vCPUs (AMD EPYC, Intel Xeon).", "RPBE, BEEF-vdW and r²SCAN+rVV10 single points on a slab in VASP, 4 runs (64 atoms): 2,163 to 4,091 s each on 16 vCPUs (AMD EPYC, Intel Xeon).", "rev-vdW-DF2 test for spin in VASP, 4 runs (64 atoms): 1,634 to 4,134 s each on 16 vCPUs (AMD EPYC, Intel Xeon)."]}